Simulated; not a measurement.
{"formula": "TlSbTe2", "space_group": "R-3m", "property": "surface energy and band edges", "of": {"face": "(1 0 -1 1)", "termination": "half a plane of Sb, with Te at 0.98 Å beneath it as cut"}, "method": {"name": "r²SCAN+rVV10 on a slab, with HSE06 for the band edges that are marked so", "program": "dft", "known_error": "In our tests on ten faces, ionisation energies were on average 0.4 eV off in HSE06 and 0.8 in r²SCAN, and up to 1.1 and 1.7 too low (MgO), and seven faces' affinities 0.3 and 0.4 eV off on average, and up to 0.9 and 1.2; the surface energy is untested."}, "notes": ["The cut leaves half of one plane on each side, and a face that ends in a whole plane can have very different values.", "The cut breaks 8.5 Sb–Te (3.09 Å) and 5.7 Tl–Te (3.36 Å) bonds per nm², for the two new faces together.", "The slab is bare and stoichiometric. A learned potential (PET-OMat) chose its cut and starting positions, from which r²SCAN+rVV10 relaxed it, with its middle held. A reconstruction may have been missed.", "The remaining notes are on the crystal's structure and ground state.", "The ground state's two gaps alone don't show whether spin–orbit coupling has inverted the bands.", "Without spin–orbit coupling, a narrow gap in r²SCAN+rVV10 of a compound of Sb, Te, Hg or Tl can be too wide as well as too narrow.", "With spin–orbit coupling a gap in r²SCAN+rVV10 is usually too narrow, unless the bands are inverted, so it needn't be nearer the real one than the gap without."], "caution": "Some of these results are doubtful; see the notes after them.", "values": {"surface_energy_J_per_m2": 0.36, "ionisation_energy_eV": 4.3, "electron_affinity_eV": 4.1, "ionisation_energy_hse06_eV": 4.34, "electron_affinity_hse06_eV": 4.02, "gap_at_face_eV": 0.2, "tensile_surface_stress_averaged_over_directions_N_per_m": 0.1, "outer_atoms_move_out_from_slab_middle_A": {"Sb": -0.45}}, "structure": {"cell": {"a": 4.438, "c": 23.419}, "sites": [["Tl", "3a", 0, 0, 0], ["Sb", "3b", 0, 0, 0.5], ["Te", "6c", 0, 0, 0.2402]], "relaxed_in": "r²SCAN+rVV10", "starting_structure": "a measured one from the Crystallography Open Database", "slab": {"atoms": 48, "thickness_A": 22.8, "surface_cell": {"a": 8.22, "b": 8.88, "gamma": 74.3}}}, "ground_state": {"method": "r²SCAN+rVV10", "program": "dft", "energy_above_hull_meV_per_atom": 0, "magnetic_order": "none"}, "notes_on_the_results": {"notes": ["The values leave out spin–orbit coupling, which takes the crystal's gap from 0.20 to 0.07 eV, and can move both band edges. If it inverts the bands, the real face may have states that cross the gap.", "Another cut of this face gives 0.4 J/m².", "The remaining notes are on the crystal's structure and ground state.", "Learned potentials relaxed some other structures of this formula and put them higher, and DFT didn't calculate them, so one may still be lower."]}, "run_times": {"this_property": ["The learned potential PET-OMat, first guess at the structure, which DFT may not use (4 atoms): 11 s on 4 vCPUs (AMD EPYC).", "The learned potential PET-OMat, screening and relaxations of candidate slabs, 3 runs (at most 128 atoms): from 31 s (1 face) to 2.4 min (13 faces) on 16 vCPUs, summing to 3.5 min.", "r²SCAN+rVV10 relaxation in a fixed cell (20 atoms, 15 k-points, cell with vacuum, 7 steps): 58 s on 4 vCPUs (Intel Xeon 6975P-C).", "r²SCAN+rVV10 relaxation in a fixed cell, 5 runs (cell with vacuum): from 21 s (28 atoms, 15 k-points, 5 steps) to 60 s (48 atoms, 9 k-points, 6 steps) on 16 vCPUs (AMD EPYC), summing to 3.4 min.", "r²SCAN+rVV10 single point, 4 runs: from 17 s (8 atoms, 144 k-points) to 32 s (16 atoms, 12 k-points, cell with vacuum) on 4 vCPUs, summing to 1.7 min.", "r²SCAN+rVV10 single point, 7 runs (cell with vacuum): from 12 s (32 atoms, 4 k-points) to 57 s (48 atoms, 16 k-points) on 16 vCPUs (AMD EPYC), summing to 3.5 min.", "r²SCAN+rVV10 single point, 4 runs: from 13 s (4 atoms, 231 k-points) to 2.5 min (24 atoms, 28 k-points, cell with vacuum) on 4 vCPUs, summing to 3.8 min.", "r²SCAN+rVV10 single point with band energies, 3 runs (cell with vacuum): from 29 s (28 atoms, 21 k-points, bands at 21 k-points) to 95 s (48 atoms, 16 k-points, bands at 20 k-points) on 16 vCPUs (AMD EPYC), summing to 3.5 min.", "r²SCAN+rVV10 single point with band energies (4 atoms, 108 k-points, bands at 1 k-point): 4 s on 4 vCPUs (Intel Xeon 6975P-C).", "HSE06 single point with band energies, 3 runs (4 atoms, 108 k-points): from 10 s (bands at 2 k-points) to 32 s (bands at 3 k-points) on 16 vCPUs, summing to 52 s.", "HSE06 single point, 4 runs (cell with vacuum): from 29 s (16 atoms, 12 k-points) to 91 s (32 atoms, 4 k-points) on 16 vCPUs, summing to 4.1 min.", "r²SCAN+rVV10 relaxation in a fixed cell (16 atoms, 15 k-points, cell with vacuum, 5 steps): 62 s on 4 vCPUs (Intel Xeon Platinum 8488C).", "r²SCAN+rVV10 relaxation in a fixed cell (24 atoms, 15 k-points, cell with vacuum, 6 steps): 22 s on 16 vCPUs (Intel Xeon).", "r²SCAN+rVV10 single point with band energies (24 atoms, 28 k-points, bands at 26 k-points, cell with vacuum): 24 s on 16 vCPUs (AMD EPYC).", "r²SCAN+rVV10 single point with band energies (4 atoms, 196 k-points, bands at 1 k-point): 5 s on 4 vCPUs (AMD EPYC).", "Together these used 5.8 vCPU-hours.", "These runs were for 4 cuts of its faces together."]}}